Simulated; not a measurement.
{"formula": "Ti10Sn6Sb", "space_group": "P-31m", "property": "electric field gradients and quadrupole couplings", "method": {"name": "r²SCAN", "program": "dft", "known_error": "In our tests on 74 crystals, none a known magnet or with a U, 83 quadrupole couplings lay typically 10% from the measured ones, but small ones can be far off, and in four salts with nearly degenerate d orbitals Fe's Mössbauer splittings were mostly 1.6 to 3 times too large."}, "notes": ["The gradients are for atoms at rest. Vzz is the tensor's principal value of largest size. A coupling is the size of eQVzz/h, for the isotope's tabulated quadrupole moment Q (Stone, IAEA, INDC(NDS)-0833, 2021). A site's number counts its element's sites in the structure's order.", "Spin–orbit coupling is left out, which can move the gradients at and beside Sn and Sb. In our tests it moved some heavy elements' by next to nothing, and Bi's in Bi₂Se₃ by over half.", "The gradients are those of the magnetic state, whose order, uneven filling of the orbitals or slight distortion can give a site a gradient or an asymmetry that the structure's symmetry forbids. Where it makes a site's atoms differ, the largest is given. An NQR line leaves out the hyperfine field of that order, which would split it."], "caution": "Some of these results are doubtful; see the notes after them.", "structure": {"cell": {"a": 8.189, "c": 5.589}, "sites": [["Ti", "2c", "1/3", "2/3", 0], ["Ti", "2d", "1/3", "2/3", 0.5], ["Ti", "6k", 0.2668, 0, 0.2736], ["Sn", "6k", 0.3893, 0, 0.7558], ["Sb", "1a", 0, 0, 0]], "relaxed_in": "r²SCAN", "starting_structure": "a guess, made by putting other elements into another crystal's structure, and relaxing or resizing it with learned potentials"}, "values": {"sites": {"Ti1": {"Vzz_1e21_V_per_m2": -2.61, "asymmetry": 0.0, "isotope": "49Ti", "quadrupole_coupling_size_MHz": 15.6, "highest_NQR_line_MHz": 3.34}, "Ti2": {"Vzz_1e21_V_per_m2": -2.11, "asymmetry": 0.0, "isotope": "49Ti", "quadrupole_coupling_size_MHz": 12.6, "highest_NQR_line_MHz": 2.7}, "Ti3": {"Vzz_1e21_V_per_m2": 1.45, "asymmetry": 0.22, "isotope": "49Ti", "quadrupole_coupling_size_MHz": 8.65, "highest_NQR_line_MHz": 1.84}, "Sn": {"Vzz_1e21_V_per_m2": 10.4, "asymmetry": 0.65}, "Sb": {"Vzz_1e21_V_per_m2": -5.16, "asymmetry": 0.0, "Vzz_axis": "along c", "isotope": "121Sb", "quadrupole_coupling_size_MHz": 67.7, "highest_NQR_line_MHz": 20.3}}}, "ground_state": {"method": "r²SCAN", "program": "dft", "energy_above_hull_meV_per_atom": 0, "magnetic_order": "antiferromagnetic"}, "notes_on_the_results": {"notes": ["By Löwdin's projections, Sb's p orbital along the axis of Vzz holds 1.31 electrons, and the two across it 1.20 each on average. These counts move charge from anions to cations, so they compare only between sites with like neighbours, and to about 0.03 electron. In our tests an imbalance of under 0.2 electron followed the gradient poorly.", "At Ti1, Ti2, Ti3 and Sn, a coarser mesh of k-points may change the gradient by up to a quarter, or by 0.04 × 10²¹ V/m² where it is small.", "The remaining notes are on the crystal's structure and ground state.", "Only some starts reach its moments, and DFT often gives such a metal moments that the real one lacks, so this one's may not be real."]}, "run_times": {"this_property": ["r²SCAN single point with electric field gradients, 2 runs (34 atoms, spin-polarised): 68 s (81 k-points) and 1.9 min (245 k-points) on 16 vCPUs (AMD EPYC).", "r²SCAN single point (34 atoms, 180 k-points, spin-polarised): 2.2 min on 16 vCPUs (AMD EPYC).", "Together these used 82 vCPU-minutes."]}}